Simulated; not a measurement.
{"formula": "KGdSe2", "space_group": "R-3m", "property": "magnetocrystalline anisotropy and orbital moments", "method": {"name": "r²SCAN with spin–orbit coupling, in the projected form, by second variation, and then self-consistently", "program": "dft", "known_error": "On insulators of Gd and Eu in our tests, the results that passed our checks missed the measured anisotropy by up to 0.4 meV for each such atom. r²SCAN has no unique form for spins that can tilt. On 60 random magnets with small cells, in the DFT code but with older PAW data and coarser k-meshes, the spin–orbit part in its multicollinear form, which we trust less, differed from the projected form's by a median of 21%, and had the other sign for 6."}, "notes": ["These values belong to the calculated collinear order, which may well not be the real one, and another order would have others.", "A half-filled f shell has next to no orbital moment, so its own anisotropy is small. In our tests on gadolinium and on compounds of it and of europium, the results that passed our checks missed the measured anisotropy by up to 0.4 meV for each such atom in insulators, in r²SCAN, and by up to 1.8 in metals, in PBEsol.", "The anisotropy is for 0 K, and includes the dipolar energy. We haven't tested the orbital moments against measurements.", "The remaining notes are on the crystal's structure and ground state.", "The gap in r²SCAN+rVV10 is typically 20 to 30% too narrow, by our tests.", "r²SCAN+rVV10 can choose the wrong magnetic order, or give one to a crystal that really has none."], "values": {"anisotropy_constant_MJ_per_m3": 0.2, "anisotropy_energy_meV_per_magnetic_atom": 0.15, "easy_axis": "[1 2 −4]", "hard_axis": "a", "direction_is_clear_of_the_known_error": false, "orbital_moments_μB": {"spins along [1 2 −4]": {"Gd": 0.02}, "spins along [0.50 1 0.01]": {"Gd": 0.018}}}, "structure": {"cell": {"a": 4.219, "c": 22.66}, "sites": [["K", "3a", 0, 0, 0], ["Gd", "3b", 0, 0, 0.5], ["Se", "6c", 0, 0, 0.2365]], "relaxed_in": "r²SCAN+rVV10", "starting_structure": "a calculated one from the Alexandria database"}, "ground_state": {"method": "r²SCAN+rVV10", "program": "dft", "energy_above_hull_meV_per_atom": 0, "magnetic_order": "antiferromagnetic"}, "notes_on_the_results": {"notes": ["In the calculated order, spins are opposed in 2/3 of the Gd–Gd pairs at 4.22 Å. The real crystal's pattern can be another.", "Spin–orbit coupling is added to the collinear state by second variation, and then self-consistently. In r²SCAN the spin moments within atomic spheres are Gd ±6.99 μB. Without spin–orbit coupling, and on a rough k-mesh, the gap is about 2.4 eV. With the coupling, the narrowest in the self-consistent runs is 2.20 eV.", "The easiest direction comes out as [1 2 −4]. Spins along [0.50 1 0.01] cost 0.146 meV per magnetic atom more, and along a, the hardest, 0.269. The barrier between the first two is K = 0.201 MJ/m³, to within about 0.002 from the k-points and their smearing. K is less than semilocal functionals can miss by for half-filled f shells, so which direction is easier isn't settled. The order has less symmetry than the crystal, and this is for the domain whose spins are reversed by the shortest step along [110] and kept by that along a.", "In meV per magnetic atom, the energy along [0.50 1 0.01] less that along [1 2 −4] is made of +0.155 from spin–orbit coupling in second variation, −0.007 from making it self-consistent and −0.001 from the dipolar fields between the atoms (without a sample's shape). Half the change in each element's spin–orbit energy is K +0.000, Gd +0.097, Se +0.053. That splits what two elements cause together equally between them, and would add up to the first part if second order were exact.", "Orbital moments are means over a site's atoms, projected on orthogonalised (Löwdin) atomic orbitals, in second variation, and positive where parallel to the atom's spin.", "The dipolar part is summed over the spin density of the run without spin–orbit coupling. It leaves out each atom's field on itself, taking an atom to be all the points that lie nearest to it.", "In its projected form, r²SCAN sees the spin density only along the direction that is being tested, so a tilt of the spins away from that direction has no exchange field.", "The finest k-mesh has 192 points, with a smearing of 0.05 eV. The directions are compared by their free energies at that smearing. The PAW data and the cutoff, of 495 eV, are the defaults of the DFT code."]}, "run_times": {"this_property": ["r²SCAN single point (16 atoms, 24 k-points, spin-polarised): 6 s on 16 vCPUs (Intel Xeon).", "NumPy and SciPy, dipolar sum over the spin density: 3 s on 16 vCPUs (Intel Xeon).", "r²SCAN single point with force-theorem magnetic anisotropy, continued from the converged state, 2 runs (16 atoms, 24 k-points, spin-polarised): 32 s and 77 s (192-point k-mesh for the non-self-consistent bands) on 16 vCPUs (Intel Xeon).", "r²SCAN+SOC single point, 4 runs (16 atoms, 192 k-points, non-collinear): 1.9 to 2.2 min each on 16 vCPUs (Intel Xeon), summing to 8.2 min.", "Together these used 2.7 vCPU-hours."]}}